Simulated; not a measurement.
{"title": "A matched pair for the selective deposition of HfO₂: HfCl₄, with Si(nPr)Cl₃ as the inhibitor, on W(110) and on SiO₂", "precursor": "HfCl₄ [hafnium tetrachloride]", "inhibitor": "Si(nPr)Cl₃ [trichloro(propyl)silane]", "series": ["Selective deposition: HfCl₄ [hafnium tetrachloride], after each inhibitor, on two surfaces. The first is bare W(110), and the second is amorphous SiO₂ with 4.1 OH per nm²"], "method": "Plane-wave PAW DFT, on periodic slabs. Learned potentials quenched any glass and proposed the poses and paths, and r²SCAN+rVV10 refined the lowest, so it gives the structures, bond lengths and charges. The other functionals' energies are single points on those structures, with hybrids only where the slab has a gap. A lower pose or path may exist, and only a few sorts of first reaction were searched. On a layer those were up to three sorts at what is left of the surface, and one attack on the inhibitor.", "known_errors": "Such calculations failed our test of whether they predict a measured selectivity. A kinetic rule, which we fixed beforehand, turned their energies into a call of growth on one surface, on the other, or with no selectivity. It was right for 22 of 50 published cases (44%), where always saying “no selectivity” is right for 25. Of the 25 selective cases it got 6 and had 3 backwards, and it called 9 of the other 25 selective. Where all the functionals agreed it was right for 19 of 38. On 24 further cases it got 11, as does that same guess. This tests the slabs, the energies and that rule together, and says nothing of any one energy's accuracy. The simpler comparisons of rates that are given here weren't tested themselves, and neither they nor the methods' agreement should be read as a forecast of whether or where a film grows. Each surface is one small, ideal patch, which is taken to stay as it is. A rate is that of the most reactive site that was found, however scarce, so a face with few such sites can seem as reactive as one with many. Steps, grain boundaries, dirt, later reactions, the precursor's decomposition in the gas and the growth of nuclei are left out, so a ratio of first steps' rates isn't a film's selectivity. This method's transition states missed our check against measurements: r²SCAN+rVV10 put 18 of 19, mostly of small molecules on silicon and metals, lower against the gas than experiments do, and was off by 0.38 eV on average (76% of their mean size, or 3.7 decades in a rate at 250 °C), and rev-vdW-DF2 by 0.30 eV (59%). A second check judged r²SCAN+rVV10's mean errors by pass marks that we fixed beforehand. Its measurements are mostly of small molecules, and its desorptions mostly of weakly bound ones, near 200 K. The 55 free-energy barriers to desorption from metals were 22% off, mostly too high, which passes, but is no better than guessing one value for all (rev-vdW-DF2 was 30% off, mostly too low, and misses). Without Au and Ag r²SCAN+rVV10's error is 32%, which would miss. The 31 on bare oxides and graphite were 18% off, which passes (rev-vdW-DF2 was 29% off, and misses). The 20 prefactors of desorption were 1.5 decades off, mostly too high, which only just passes, but is no better than guessing one value for all. The 16 free-energy barriers to a first reaction on metals were 26% off, mostly too low, which misses (rev-vdW-DF2 was 26% off, mostly too low, and misses). The 14 free-energy barriers to a layer's decomposition on metals were 51% off, mostly too high, which misses, and is no better than guessing one value for all (rev-vdW-DF2 was 50% off, and misses). The worst was four times too high, in a perfect layer that left its fragments no free site, and 3 more layers gave no value. The 10 chances that a precursor reacts at a collision were 4.2 decades off, too high in 8, which misses, and is no better than guessing one value for all (rev-vdW-DF2 was 4.0 decades off, too high in 8, and misses). About half of those references are our estimates from the dose that saturates a face, whereas the calculation is for its best site. The 12 chances that H₂ or CH₄ reacts at a collision with a metal were 1.6 decades off, too high in 12, which passes (rev-vdW-DF2 was 1.0 decades off, too high in 10, and passes). The 43 full layers' densities were 27% off, which misses. On metals the outcome was right for 42 of 43 molecules that react on heating, and 18 of 27 that leave whole, which misses. Another 5 of its slowest cases hadn't ended. No rate was checked for a precursor of Mo, Ru or Hf, on a native oxide, or for any precursor on a layer. The SiO₂ slab isn't in its lowest form. The values here count from the slab as it was prepared, unless they say otherwise.", "definitions": "Energies are electronic ones, in eV, with no zero-point term. A binding energy, a top and a reaction energy count from the surface and the molecule apart, and are negative where they lie lower. A reaction's top is its highest saddle, or what stands in for one, and its products may lie higher still. Its barrier is that top above the whole molecule's bound state, as it's given. No barrier was searched between that state and the gas or a path's start, so the desorption barrier is taken as the binding's size. A reaction's values are those of the site where its path was followed, and its product may lie lower at another. A table of the fastest reaction's rates takes each method's own fastest at each temperature. But on a layer each reaction's way in from the gas was followed too, and gives the top where it's the harder step. A layer's loss counts from the intact layer, with any co-reactant apart. It's that of one of the better-held molecules, so a weaker one may go sooner, and the last ones later. A method that has no value for it is given r²SCAN+rVV10's in the fates. Those and the uptakes are a freshly dosed layer's, before any co-reactant. A star marks what is bound to the surface, and ·H a molecule or ligand that has taken up a hydrogen.", "rates": {"about": "Rates are by transition-state theory, from each named method's energies on r²SCAN+rVV10's structures, with a value for each temperature. The spread is the range of the methods' logarithms. rev-vdW-DF2 and optB88-vdW are close kin, so their agreement shows little. Gases are ideal, with their translation, rigid rotation, symmetry number and spin. Calculated vibrations are r²SCAN+rVV10's harmonic ones, of the whole molecule and of the surface's light atoms that it engages. A small imaginary one counts as real, and any under 50 cm⁻¹ is raised to that. Vibrations from the clean face are r²SCAN+rVV10's harmonic ones for the same sort of state without the inhibitor, so they leave out any entropy that crowding takes. Estimated vibrations come from a rule of ours, which turns a gas's rigid motions into soft vibrations and is fitted to calculated ones, so their prefactors are only typical ones. On 919 calculated states, most of them outside that fit, it misses the free energy's thermal part by 12% on average (about 13-fold in a rate at 280 °C), and by far more with bulky ligands, so it's shifted to match a like calculated state where there is one. Every site is taken to cover 0.2 nm², to match the calculated one, to ignore its neighbours and to trap each molecule that strikes it while it's empty. Desorption follows from that by detailed balance. “At once” marks a constant over kT/h, about 10¹³ s⁻¹, where this theory fails and no spread is given. A reaction's rate is how fast an unreacted site is converted for good, if that were its only reaction. A product can fall back until its by-product leaves, or until a further step uses it up, which is assumed to take a second. Only the time that a site spends unreacted is counted, so a rate can exceed that step's. A reaction with no barrier, whose product lies below the bound molecule, is taken straight from the gas, with no wait as that molecule, so its rate is an upper limit. The rate includes the wait for a molecule, so it can't exceed the collisions, and methods that all reach that limit may still differ on the barrier. Tunnelling, other conformers and a weakly bound molecule's free gliding are left out, so the spread isn't the whole error. These are single steps on an ideal face, and not rates of growth.", "celsius": [150, 250, 350], "pressures_Pa": {"precursor": 10, "inhibitor": 100}}, "surfaces": {"W(110)": {"is": "bare W(110)", "work_function_eV": {"r²SCAN+rVV10": 4.99}}, "SiO₂": {"is": "amorphous SiO₂ with 4.1 OH per nm²", "note": "This is one patch of 1.5 nm² of one glass, whose sites differ from each other and from other patches'. It has strained small rings, and hollows about 5 Å deep.", "slab's_band_edges_from_the_vacuum_eV": {"r²SCAN+rVV10": {"highest_filled": -8.15, "lowest_empty": -1.93}, "HSE06-D3(BJ)": {"highest_filled": -9.09, "lowest_empty": -1.75}}}}, "precursor_on_the_clean_surfaces": {"W(110)": {"cell": "1.13 nm², 64 atoms before the gas, 3×3 k-points and 510 eV", "whole_molecule": {"held_by": "4 bonds between its Hf and the face's W and 3 bonds between its Cl and the face's W", "shortest_distances_Å": {"its Hf to the face's W": 2.76, "its Cl to the face's W": 2.51}, "its_most_stretched_bond": "Hf–Cl, by 10%", "bader_charge_of_the_bound_molecule_e": -0.65, "binding_energy_eV": {"r²SCAN+rVV10": -3.09, "rev-vdW-DF2": -2.74, "optB88-vdW": -2.7, "spread": "0.39 eV (13%)"}, "vibrations": "calculated", "desorption": {"log10_prefactor_per_second_at_250_C": 17.4, "log10_rate_constant_per_second": {"r²SCAN+rVV10": [-18.1, -11.3, -6.7], "rev-vdW-DF2": [-14.0, -8.0, -3.9], "optB88-vdW": [-13.5, -7.6, -3.6], "spread": [4.6, 3.7, 3.1]}}}, "fastest_reaction_by_r²SCAN+rVV10_at_250_C": {"equation": "HfCl₄ → HfCl₃* + Cl*", "doubts": ["Some of these results are doubtful; see the notes after them."], "sort": "scission of its Hf–Cl bond", "lengths_at_its_top_Å": {"Hf–Cl, parting": 3.27}, "bader_charge_of_the_gas's_atoms_at_its_end_e": -1.16, "reaction_energy_eV": {"rev-vdW-DF2": -2.66, "optB88-vdW": -2.48}, "vibrations": "calculated", "log10_prefactor_per_second_at_250_C": 12.2, "notes_on_the_results": {"doubts": ["By r²SCAN+rVV10 at 250 °C its product mostly falls back, so its rate rests on the assumed further step, and would be higher if that is quicker, as when its parts move apart on the metal or one of them desorbs."]}}}, "SiO₂": {"cell": "1.45 nm², 101 atoms before the gas, 1×1 k-points and 540 eV", "whole_molecule": {"held_by": "2 bonds between its Hf and the face's O and 2 hydrogen bonds between its Cl and the face's H", "shortest_distances_Å": {"its Hf to the face's O": 2.32, "its Cl to the face's H": 2.36}, "its_most_stretched_bond": "Hf–Cl, by 6%", "bader_charge_of_the_bound_molecule_e": -0.04, "binding_energy_eV": {"r²SCAN+rVV10": -1.32, "rev-vdW-DF2": -1.03, "optB88-vdW": -1.28, "HSE06-D3(BJ)": -1.36, "ωB97M-V": -1.44, "spread": "0.41 eV (31%)"}, "vibrations": "calculated", "desorption": {"log10_prefactor_per_second_at_250_C": 17.4, "log10_rate_constant_per_second": {"r²SCAN+rVV10": [3.0, 5.7, 7.6], "rev-vdW-DF2": [6.4, 8.5, 9.9], "optB88-vdW": [3.5, 6.2, 8.0], "HSE06-D3(BJ)": [2.5, 5.4, 7.3], "ωB97M-V": [1.6, 4.6, 6.7], "spread": [4.8, 3.9, 3.2]}}}, "fastest_reaction_by_r²SCAN+rVV10_at_250_C": {"equation": "O–H* + HfCl₄ → O–HfCl₃* + HCl", "sort": "exchange of its Cl with the face's O–H", "lengths_at_its_top_Å": {"O–H, parting": 1.39, "H–Cl, forming": 1.43, "Hf–O, forming": 2.1}, "reaction_energy_with_the_by_product_in_the_gas_eV": {"r²SCAN+rVV10": -0.56, "rev-vdW-DF2": -0.43, "optB88-vdW": -0.59, "HSE06-D3(BJ)": -0.66, "ωB97M-V": -0.67, "spread": "0.24 eV (43%)"}, "desorption_barrier_of_the_by_product_eV": {"r²SCAN+rVV10": 0.5, "rev-vdW-DF2": 0.4, "optB88-vdW": 0.49, "HSE06-D3(BJ)": 0.43, "ωB97M-V": 0.49, "spread": "0.10 eV (20%)"}, "vibrations": "calculated", "log10_prefactor_per_second_at_250_C": 12.5}}}, "inhibitor_on_the_clean_surfaces": {"W(110)": {"cell": "1.13 nm², 64 atoms before the gas, 3×3 k-points and 510 eV", "whole_molecule": {"held_by": "2 bonds between its Cl and the face's W", "shortest_distances_Å": {"its Cl to the face's W": 2.72}, "bader_charge_of_the_bound_molecule_e": -0.12, "binding_energy_eV": {"r²SCAN+rVV10": -1.0, "rev-vdW-DF2": -0.82, "optB88-vdW": -0.89, "spread": "0.18 eV (18%)"}, "vibrations": "calculated", "desorption": {"log10_prefactor_per_second_at_250_C": 17.6, "log10_rate_constant_per_second": {"r²SCAN+rVV10": [6.6, 8.7, 10.1], "rev-vdW-DF2": [8.8, 10.5, 11.6], "optB88-vdW": [7.9, 9.8, 11.0], "spread": [2.2, 1.8, 1.5]}}}, "fastest_reaction_by_r²SCAN+rVV10_at_250_C": {"equation": "Si(nPr)Cl₃ → SiC₃H₇* + Cl* + Cl* + Cl*", "doubts": ["Its top is the highest structure on the lowest way through all that DFT's search calculated, and may be no true saddle.", "Some of these results are doubtful; see the notes after them."], "sort": "a reaction in which its Si–Cl bond parts", "lengths_at_its_top_Å": {"Si–Cl, parting": 2.11}, "bader_charge_of_the_gas's_atoms_at_its_end_e": -2.1, "reaction_energy_eV": {"r²SCAN+rVV10": -5.73, "rev-vdW-DF2": -5.09, "optB88-vdW": -4.9, "spread": "0.83 eV (14%)"}, "vibrations": "calculated and estimated", "log10_prefactor_per_second_at_250_C": 12.2, "notes_on_the_results": {"doubts": ["An approximate top stands in for its transition state, so its rate is rough.", "Its reaction energy is that of a lower form of the product, to which no way was calculated."]}}, "other_reactions": [{"equation": "Si(nPr)Cl₃ → SiC₃H₇Cl* + Cl* + Cl*, in which further bonds part too", "doubts": ["Some of these results are doubtful; see the notes after them."], "r²SCAN+rVV10": {"reaction_energy_eV": -4.01}, "notes_on_the_results": {"doubts": ["Another proposed path, which might be lower, came to nothing in DFT.", "Bonds other than its own changed too, and the energies include that.", "Its reaction energy is that of a lower form of the product, to which no way was calculated."]}}]}, "SiO₂": {"cell": "1.45 nm², 101 atoms before the gas, 1×1 k-points and 540 eV", "whole_molecule": {"held_by": "2 hydrogen bonds between its Cl and the face's H", "shortest_distances_Å": {"its Cl to the face's H": 2.34}, "bader_charge_of_the_bound_molecule_e": 0.04, "binding_energy_eV": {"r²SCAN+rVV10": -0.82, "rev-vdW-DF2": -0.78, "optB88-vdW": -1.09, "HSE06-D3(BJ)": -0.99, "ωB97M-V": -0.88, "spread": "0.31 eV (38%)"}, "vibrations": "calculated", "desorption": {"log10_prefactor_per_second_at_250_C": 17.7, "log10_rate_constant_per_second": {"r²SCAN+rVV10": [9.2, 10.8, 11.9], "rev-vdW-DF2": [9.7, 11.2, 12.2], "optB88-vdW": [6.0, 8.2, 9.7], "HSE06-D3(BJ)": [7.2, 9.3, 10.6], "ωB97M-V": [8.5, 10.3, 11.4], "spread": [3.7, 3.0, 2.5]}}}, "fastest_reaction_by_r²SCAN+rVV10_at_250_C": {"equation": "O–H* + Si(nPr)Cl₃ → O–Si(nPr)Cl₂* + HCl", "sort": "exchange of its Cl with the face's O–H", "lengths_at_its_top_Å": {"O–H, parting": 0.97, "Si–Cl, parting": 2.23, "H–Cl, forming": 2.19, "Si–O, forming": 1.95}, "reaction_energy_with_the_by_product_in_the_gas_eV": {"r²SCAN+rVV10": -0.51, "rev-vdW-DF2": -0.44, "optB88-vdW": -0.62, "HSE06-D3(BJ)": -0.58, "ωB97M-V": -0.56, "spread": "0.18 eV (35%)"}, "the_same_with_the_product_settled_to_a_lower_form_which_the_rates_do_not_use_eV": {"r²SCAN+rVV10": -0.67, "rev-vdW-DF2": -0.6, "optB88-vdW": -0.78, "HSE06-D3(BJ)": -0.76, "ωB97M-V": -0.71, "spread": "0.18 eV (27%)"}, "desorption_barrier_of_the_by_product_eV": {"r²SCAN+rVV10": 0.48, "rev-vdW-DF2": 0.46, "optB88-vdW": 0.54, "HSE06-D3(BJ)": 0.49, "ωB97M-V": 0.43, "spread": "0.11 eV (23%)"}, "vibrations": "calculated", "log10_prefactor_per_second_at_250_C": 11.4}}}, "inhibitor_layers": {"W(110)": {"form": "a layer of SiC₃H₇ and Cl from Si(nPr)Cl₃, held by Si–W bonds (Si(nPr)Cl₃ → SiC₃H₇* + 3 Cl*)", "molecules_in_the_cell": 2, "molecules_per_nm2": 1.3, "height_Å": 5.7, "bonds_to_the_face_of_its_largest_fragment": {"Si–W": {"for_each_molecule": 4.0, "mean_Å": 2.63}}, "share_of_the_face_hidden_from_above": 0.71, "widest_opening_from_above_Å": 2.8, "widest_opening_with_one_missing_Å": 6.2, "energy_of_adding_the_first_eV": {"r²SCAN+rVV10": -5.49, "rev-vdW-DF2": -4.98, "optB88-vdW": -4.84, "spread": "0.65 eV (12%)"}, "loss_by_heat": {"equation": "C₃H₇Si* → C₃H₇* + Si*", "doubts": ["Some of these results are doubtful; see the notes after them."], "reaction_energy_eV": {"r²SCAN+rVV10": 1.35, "rev-vdW-DF2": 1.24, "optB88-vdW": 1.3, "spread": "0.11 eV (8%)"}, "vibrations": "calculated and estimated", "log10_rate_of_crossing_its_top_per_molecule_per_second": {"r²SCAN+rVV10": [-5.0, -1.5, 0.9], "rev-vdW-DF2": [-3.5, -0.3, 1.9], "optB88-vdW": [-4.4, -1.0, 1.3], "spread": [1.5, 1.2, 1.0]}, "notes_on_the_results": {"doubts": ["By r²SCAN+rVV10 at 250 °C its product mostly falls back, so its rate of crossing is an upper limit on its decomposing by this path.", "In C₃H₇Si* → C₃H₇* + Si* nothing was followed to the gas. Its products lie where the path ended, which may be far above their lowest places. So the molecule may decompose nearly as fast as it crosses that top."]}}}, "SiO₂": {"form": "a layer of SiC₃H₇Cl₂ from Si(nPr)Cl₃, held by Si–O bonds, in place of some of the face's H (Si(nPr)Cl₃ + H* → SiC₃H₇Cl₂* + HCl)", "molecules_in_the_cell": 4, "molecules_per_nm2": 2.8, "height_Å": 4.1, "bonds_to_the_face": {"Si–O": {"for_each_molecule": 1.0, "mean_Å": 1.63}}, "share_of_the_face_hidden_from_above": 0.9, "widest_opening_from_above_Å": 2.2, "widest_opening_with_one_missing_Å": 4.4, "face's_protons_left_in_the_cell": {"O–H": 2}, "energy_of_adding_the_first_eV": {"r²SCAN+rVV10": -0.7, "rev-vdW-DF2": -0.65, "optB88-vdW": -0.85, "HSE06-D3(BJ)": -0.8, "ωB97M-V": -0.76, "spread": "0.20 eV (29%)"}, "notes_on_the_results": {"doubts": ["By r²SCAN+rVV10 this form wouldn't be taken up in 100 s at 100 Pa and then stay for a second, between 100 and 300 °C, so the layer may not form."]}}}, "precursor_on_a_full_layer": {"W(110)": {"note": "These take the layer as given, though r²SCAN+rVV10 doesn't show it to stay at 350 °C.", "cell": "1.48 nm², with 112 atoms in the slab and its layer, 2×2 k-points and a cutoff of 510 eV", "not_searched": ["No further reaction was searched, since in the learned potential the precursor reacts freely with the face itself."], "whole_molecule": {"held_by": "bonding of its Cl to the face's W, bonding of its Hf to an inhibitor's Cl and bonding of its Hf to the face's W", "shortest_distances_Å": {"its Hf to the face's W": 3.39, "its Hf to an inhibitor's Cl": 2.81, "its Cl to the face's W": 2.51}, "height_of_its_Hf_above_the_undisturbed_layer's_highest_heavy_atom_Å": -1.1, "bader_charge_of_the_bound_molecule_e": -0.23, "binding_energy_eV": {"r²SCAN+rVV10": -1.05, "rev-vdW-DF2": -0.86, "optB88-vdW": -0.98, "spread": "0.19 eV (18%)"}, "vibrations": "estimated", "desorption": {"log10_prefactor_per_second_at_250_C": 18.3, "log10_rate_constant_per_second": {"r²SCAN+rVV10": [6.5, 8.8, 10.3], "rev-vdW-DF2": [8.8, 10.6, 11.9], "optB88-vdW": [7.3, 9.4, 10.9], "spread": [2.3, 1.8, 1.6]}}}, "other_reactions": [{"equation": "HfCl₄ → its products* (Hf–Cl parted)", "doubts": ["Some of these results are doubtful; see the notes after them."], "r²SCAN+rVV10": {"reaction_energy_eV": -1.46}, "notes_on_the_results": {"doubts": ["No barrier was found.", "At 250 °C its product mostly falls back.", "That nothing hinders its way from the gas is the learned potential's finding alone.", "The search moved inhibitors by up to 1.8 Å across the face, and the energies include that. No barrier to those moves was calculated, so the layer may block more than this shows."]}}]}, "SiO₂": "It wasn't calculated, since this layer isn't shown to stay at any of these temperatures, by any of the methods."}, "precursor_on_a_layer_with_one_molecule_missing": {"W(110)": {"note": "These take the layer as given, though r²SCAN+rVV10 doesn't show it to stay at 350 °C.", "cell": "1.48 nm², with 98 atoms in the slab and its layer, 2×2 k-points and a cutoff of 510 eV", "not_searched": ["No further reaction was searched, since in the learned potential the precursor reacts freely with the face itself."], "whole_molecule": {"held_by": "bonding of its Hf to the face's W and bonding of its Cl to the face's W", "shortest_distances_Å": {"its Cl to the face's W": 2.52, "its Hf to the face's W": 2.68}, "height_of_its_Hf_above_the_undisturbed_layer's_highest_heavy_atom_Å": -1.8, "bader_charge_of_the_bound_molecule_e": -0.7, "binding_energy_eV": {"r²SCAN+rVV10": -3.07, "rev-vdW-DF2": -2.73, "optB88-vdW": -2.75, "spread": "0.34 eV (11%)"}, "vibrations": "estimated", "desorption": {"log10_prefactor_per_second_at_250_C": 18.3, "log10_rate_constant_per_second": {"r²SCAN+rVV10": [-17.6, -10.7, -6.0], "rev-vdW-DF2": [-13.5, -7.4, -3.3], "optB88-vdW": [-13.7, -7.6, -3.4], "spread": [4.1, 3.3, 2.7]}}}, "fastest_reaction_by_r²SCAN+rVV10_at_250_C": {"equation": "HfCl₄ → its products* (Hf–Cl parted)", "doubts": ["Some of these results are doubtful; see the notes after them."], "sort": "the reaction of a pose as DFT relaxed it", "reaction_energy_eV": {"r²SCAN+rVV10": -3.16, "rev-vdW-DF2": -2.81, "optB88-vdW": -2.75, "spread": "0.41 eV (13%)"}, "vibrations": "estimated", "notes_on_the_results": {"doubts": ["No barrier was found on the path to its product, so its rate is an upper limit.", "That nothing hinders its way from the gas is the learned potential's finding alone."]}}, "other_reactions": [{"equation": "HfCl₄ → HfCl₃* + Cl*", "r²SCAN+rVV10": {"reaction_energy_eV": -3.09}, "notes_on_the_results": {"doubts": ["At 250 °C its product mostly falls back."]}}]}, "SiO₂": "It wasn't calculated, since this layer isn't shown to stay at any of these temperatures, by any of the methods."}, "comparison": {"about": "These are calculated steps on ideal slabs, and no forecast of whether or where a film grows, even where the methods agree. A rule that we built on such steps called 22 of 50 published cases of selective deposition rightly (44%), where always saying “no selectivity” gets 25. What follows comes from the same states as the rates above. The precursor's uptake is how often an empty site gains it for at least a second. Where the bound molecule stays that long, every collision is assumed to count, less any that a calculated saddle before that state turns back. Otherwise it's the collisions times the chance of its likeliest reaction that leaves its central atom there. It has a range where a product can fall back or carry that atom off, or where the whole molecule, if it ignored its neighbours, would fill most sites but leaves within a second, as the further step that uses that state up takes a second or no time. Where r²SCAN+rVV10 has a by-product leave within that second, its calculated exit is the further step, and gives no range. By our own criterion the inhibitor stays where a lone molecule takes the layer's form within 100 s at 100 Pa, and then can't return to the gas within a second. A form that loses an H to a metal, or an acidic one to a bare metallic nitride's N or a metal's adsorbed O (whose hop to the metal is assumed), stays instead unless it's over 0.2 eV uphill in free energy, with that H adsorbed or gone as H₂ at 0.1 Pa, and always where we lack the H's energy. The layer is then taken to be complete, unless heat removes one of its molecules, or takes one over the top of a scission on a metal (other than a β hydrogen's), within a second, which may only thin it, and the precursor then has no rate. Nor has it where a form that wouldn't last crosses such a top, or loses one of two fragments other than H, sooner than it returns to the gas. Otherwise, where no form stays the surface is taken to be clean, though a few molecules may still break there, and where only another form does, whose layer wasn't calculated, the precursor has no rate. A layer is full by our own cut-off on what a further molecule gains, and a missing molecule's site is as it was before the inhibitor came. Further bonds, cross-links and reactions of a molecule's leftover ligands are left out, and only a few sorts of loss were searched. A form that has given off a by-product is assumed not to return, though on a hydroxylated oxide it might, by taking a neighbouring OH's proton.", "the_inhibitor's_fate": {"W(110)": {"r²SCAN+rVV10": ["stays", "stays", "thins or decomposes"], "rev-vdW-DF2": ["stays", "stays", "thins or decomposes"], "optB88-vdW": ["stays", "stays", "thins or decomposes"]}, "SiO₂": {"r²SCAN+rVV10": ["reacts too slowly to stay", "reacts too slowly to stay", "reacts too slowly to stay"], "rev-vdW-DF2": ["reacts too slowly to stay", "reacts too slowly to stay", "reacts too slowly to stay"], "optB88-vdW": ["reacts too slowly to stay", "reacts too slowly to stay", "reacts too slowly to stay"], "HSE06-D3(BJ)": ["reacts too slowly to stay", "reacts too slowly to stay", "reacts too slowly to stay"], "ωB97M-V": ["reacts too slowly to stay", "reacts too slowly to stay", "reacts too slowly to stay"]}}, "log10_of_the_precursor's_uptake_on_W(110)_over_that_on_SiO₂": {"without the inhibitor": {"r²SCAN+rVV10": [0.0, 0.0, 0.0], "rev-vdW-DF2": [0.1, 0.4, 1.0], "optB88-vdW": [0.0, 0.0, 0.1], "spread": [0.1, 0.4, 1.0]}}, "at_250_C": {"the inhibitor": "By r²SCAN+rVV10, on W(110) the inhibitor stays, and on SiO₂ it reacts too slowly to stay. On W(110) the inhibitor's own barrier is rough, as its top is no saddle. On W(110) heat breaks up a better-held molecule of the layer in very roughly 10^1 s (C₃H₇Si* → C₃H₇* + Si*, +1.3 eV), though its fragments lie so high, where its path ended, that they would nearly always rejoin. What that leaves can differ from the calculated gap. On W(110) one more molecule would still lower the free energy, by about 2.3 eV, so a real layer is probably denser, and may block better. On W(110) no rate is given for the layer's loss by H₂O.", "without the inhibitor": "By r²SCAN+rVV10, on W(110) the precursor binds by 3.1 eV and stays, and is assumed to be taken up at every collision, which is an upper limit, as any barrier on its way in is left out. On SiO₂ the precursor is taken up by reacting (O–H* + HfCl₄ → O–HfCl₃* + HCl), at about 10^4 s⁻¹. Its calculated uptake is within tenfold on the two by all 3 methods. It's over 1 s⁻¹ on both by all 3 methods."}}}